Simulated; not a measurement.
{"formula": "NaCaHgF6", "space_group": "P4_2nm", "property": "orbital make-up of the electronic states", "method": {"name": "r²SCAN, with Löwdin's projections of the states", "program": "our DFT code", "known_error": "In our tests on 61 crystals, our DFT code and VASP agreed within 0.05 eV on a centre and 1 point on a share nine times in ten, but another choice of orbitals often changes a share by 10 to 60% of itself, and typically moves a centre by 0.1 eV, or by 0.3 for an early metal's d and 0.7 for a metal's p."}, "notes": ["Our DFT code projects the states on free atoms' orbitals, made orthogonal by Löwdin's method, and our own script averages over energy, so counts and shares are approximate.", "A shell's centre is the mean energy of the middle 80% of its filled states, over all its element's atoms, and its marks are the means around their 10% and 90% points. Its count includes its share of the bonds, so a formally empty shell has one too.", "What a shell has below the lowest energy that is counted, as in the 2s bands of N, O and F, is left out, so its count can be short.", "Energies are from the valence-band top, and states are counted down to −12 eV, or −17 for Hg 5d. A shell may have gaps between its marks, so its centre is a mean and needn't be a level. Weight in a distant band can pull a mark far out, and the centre too.", "The shares of the highest filled and the lowest empty state are means over any states that are degenerate with them. Those within 0.3 eV can differ, since a flatter band nearby can outweigh that state.", "The rest of the states lies in shells that aren't named, such as most elements' outer s, or in no orbital, as between the atoms. Most metals' empty p shells aren't projected on, so their neighbours' counts and shares take in part of that weight.", "The empty d shell of Ca is projected on for the shares, and not for the counts.", "The d shell of Ca is wide enough to take in part of the neighbours' states, so its weight in the filled states can be too high.", "These states are calculated without spin–orbit coupling, which would split Hg 5d.", "The remaining notes are on the crystal's structure and ground state.", "r²SCAN can choose the wrong magnetic order, or give one to a crystal that really has none."], "caution": "The crystal's structure or ground state is in some doubt; see the notes after the results.", "values": {"filled_shells": {"Hg 5d": {"electrons_per_atom": 9.5, "centre_eV": -4.84, "lower_mark_eV": -6.0, "upper_mark_eV": -1.3}, "F 2p": {"electrons_per_atom": 5.7, "centre_eV": -2.09, "lower_mark_eV": -4.2, "upper_mark_eV": -1.0}}, "shares_within_0.3_eV_of_the_valence_band_top_percent": {"F 2p": 73, "Hg 5d": 25, "Ca 3d": 1, "the rest": 2}, "shares_within_0.3_eV_of_the_conduction_band_bottom_percent": {"F 2p": 63, "Hg 5d": 34, "Ca 3d": 1, "the rest": 2}, "shares_of_the_highest_filled_state_percent": {"F 2p": 73, "Hg 5d": 24, "Ca 3d": 1, "the rest": 1}, "shares_of_the_lowest_empty_state_percent": {"F 2p": 62, "Hg 5d": 34, "Ca 3d": 2, "the rest": 2}}, "structure": {"cell": {"a": 5.046, "c": 10.837}, "sites": [["Na", "2a", 0, 0, 0], ["Ca", "2a", 0, 0, 0.3421], ["Hg", "2a", 0, 0, 0.67], ["F", "4c", 0.1908, 0.1908, 0.5062], ["F", "4c", 0.1922, 0.1922, 0.8317], ["F", "4c", 0.2092, 0.2092, 0.1734]], "relaxed_in": "r²SCAN", "starting_structure": "a calculated one from the Alexandria database"}, "ground_state": {"method": "r²SCAN", "program": "our DFT code", "energy_above_hull_meV_per_atom": 98, "magnetic_order": "antiferromagnetic"}, "notes_on_the_results": {"notes": ["The remaining notes are on the crystal's structure and ground state.", "The ground state's band edges weren't searched for again with spin–orbit coupling, so its gap with that may be too wide.", "In r²SCAN, a gap as narrow as this crystal's is often half the real one, or less."]}, "run_times": {"this_property": ["Our DFT code, r²SCAN single point with density of states, 2 runs (36 atoms, 54 k-points, 330-point k-mesh for the density of states, spin-polarised): 9.1 to 9.6 min each on 16 vCPUs (Intel Xeon).", "Of these, the runs added for the analysis of the shells (methods run: r²SCAN) used 2.4 vCPU-hours.", "Of these, the runs added for the analysis of the band edges (methods run: r²SCAN) used 2.6 vCPU-hours.", "A calculation may also rest on runs that weren't added for it."]}}